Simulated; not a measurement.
{"material": "amorphous Zr₀.₇Nb₀.₃O₂.₁₅ on GaN", "family": "amorphous insulators on GaN and silicon carbide", "design": {"channel": "GaN", "host": "Zr", "guest": "Nb", "share": 0.3, "nitrogen": 0}, "what": "one periodic stack of amorphous Zr₀.₇Nb₀.₃O₂.₁₅ and GaN(0001), with two interfaces", "formula": "Ga120Nb10Zr23H18N120O80", "method": "Quenched from the melt with the learned potential PET-MAD, and partly relaxed in r²SCAN with the channel's inner planes held. The barriers use this stack's line-up, HSE06 edges for the channel, and dielectric-dependent PBE0 edges for the vibrating glass. The channel is two mirrored halves, whose backs are capped with hydrogen and face each other across a gap.", "check_against_measurements": {"summary": "Barriers for holes were compared with 18 photoemission values from three groups, mostly of simple oxides on GaN. A change of insulator within one group's values was 0.63 eV off, against 1.03 eV for predicting no change, but among the metal oxides alone it was hardly better than predicting no change. Barriers for electrons failed the same check (1.6 eV off, no better than no change), and oxynitrides, the interface's own dipole and the other properties are unchecked.", "properties": {"barrier for holes": {"bar": "missed, with an error in a change of 0.63 eV, where 0.5 was allowed and predicting no change gives 1.03", "least_change_taken_as_resolved": "0.65 eV"}}, "failed": {"barrier for electrons": "an error in a change of 1.63 eV, against a bar of 0.50 and 1.60 for predicting no change"}}, "known_limit": "Against 12 measured cases on GaN and SiC, ten of this method's conduction edges were within about 0.8 eV, as often high as low. MgO's was about 3 eV too low, and that of an oxide of Al and Ti 1.5 eV too high. So a change in the barrier for electrons between insulators was no better than predicting none.", "caveats": ["By our own rule, a cell is partly crystallised if its cations' strongest Bragg peak is over half a perfect crystal's. Glassy ones have 0.15 to 0.4 of it, and some lie between.", "The hybrid's gaps of these glasses can miss those of real films by about 2 eV either way. Silica's is 9.9 eV against a measured 8.9 (Afanas'ev and Stesmans, 2000), and MgO's barriers on GaN are 2.3 eV for holes and 0.1 for electrons, against a measured 1.2 and 2.8 (Supardan and colleagues, 2019)."], "against_photoemission": "This very pair wasn't compared. In the check's ZrO₂ on GaN, the insulator's conduction edge over the channel's valence edge is 0.32 eV below one group's measured value, and the barrier for holes is 0.75 eV above one group's measured value. This design may miss by another amount.", "quench_ps": 13.8, "partly_crystallised": false, "strongest_bragg_peak_of_the_cations": 0.336, "barriers_ev": {"electrons": 1.001, "holes": 0.898}, "r2scan_gap_at_one_k_point_ev": 2.31, "largest_force_left_ev_angstrom": 0.076, "structure_from_learned_potential": {"lattice_angstrom": [[9.567, 5.524, 0.0], [-9.567, 5.524, 0.0], [0.0, 0.0, 46.967]], "sites_fractional": [["Ga", 0.9951, 0.498, 0.5961], ["Ga", 0.1653, 0.8369, 0.597], ["Ga", 0.9965, 0.9979, 0.5977], ["Ga", 0.1616, 0.3345, 0.5972], ["Ga", 0.3307, 0.6683, 0.597], ["Ga", 0.3304, 0.1684, 0.5955], ["Ga", 0.4929, 0.5003, 0.5983], ["Ga", 0.663, 0.8309, 0.5972], ["Ga", 0.496, 0.0, 0.6023], ["Ga", 0.6585, 0.3367, 0.5955], ["Ga", 0.8356, 0.6701, 0.5978], ["Ga", 0.8302, 0.1606, 0.5942], ["N", 0.1624, 0.6669, 0.5841], ["N", 0.3347, 0.0024, 0.5841], ["N", 0.1608, 0.1673, 0.5842], ["N", 0.3283, 0.5007, 0.5835], ["N", 0.4976, 0.8363, 0.5846], ["N", 0.4938, 0.3366, 0.5819], ["N", 0.6639, 0.6629, 0.5847], ["N", 0.8302, 0.9947, 0.5822], ["N", 0.6617, 0.1664, 0.5858], ["N", 0.8301, 0.5004, 0.5831], ["N", 0.9995, 0.8348, 0.583], ["N", 0.9953, 0.3318, 0.5825], ["Ga", 0.1662, 0.6669, 0.5423], ["Ga", 0.3344, 0.0002, 0.5426], ["Ga", 0.1654, 0.1666, 0.5423], ["Ga", 0.3331, 0.5001, 0.5422], ["Ga", 0.5, 0.8346, 0.5429], ["Ga", 0.4991, 0.3344, 0.5414], ["Ga", 0.6663, 0.6656, 0.5428], ["Ga", 0.8333, 0.9985, 0.5415], ["Ga", 0.6647, 0.1657, 0.5428], ["Ga", 0.8331, 0.5005, 0.5419], ["Ga", 1.0, 0.8335, 0.542], ["Ga", 0.0, 0.3335, 0.5415], ["N", 0.0, 0.5, 0.5285], ["N", 0.1667, 0.8333, 0.5285], ["N", 0.0, 0.0, 0.5285], ["N", 0.1667, 0.3333, 0.5285], ["N", 0.3333, 0.6667, 0.5285], ["N", 0.3333, 0.1667, 0.5285], ["N", 0.5, 0.5, 0.5285], ["N", 0.6667, 0.8333, 0.5285], ["N", 0.5, 0.0, 0.5285], ["N", 0.6667, 0.3333, 0.5285], ["N", 0.8333, 0.6667, 0.5285], ["N", 0.8333, 0.1667, 0.5285], ["Ga", 0.0, 0.5, 0.4868], ["Ga", 0.1667, 0.8333, 0.4868], ["Ga", 0.0, 0.0, 0.4868], ["Ga", 0.1667, 0.3333, 0.4868], ["Ga", 0.3333, 0.6667, 0.4868], ["Ga", 0.3333, 0.1667, 0.4868], ["Ga", 0.5, 0.5, 0.4868], ["Ga", 0.6667, 0.8333, 0.4868], ["Ga", 0.5, 0.0, 0.4868], ["Ga", 0.6667, 0.3333, 0.4868], ["Ga", 0.8333, 0.6667, 0.4868], ["Ga", 0.8333, 0.1667, 0.4868], ["N", 0.1667, 0.6667, 0.4732], ["N", 0.3333, 1.0, 0.4732], ["N", 0.1667, 0.1667, 0.4732], ["N", 0.3333, 0.5, 0.4732], ["N", 0.5, 0.8333, 0.4732], ["N", 0.5, 0.3333, 0.4732], ["N", 0.6667, 0.6667, 0.4732], ["N", 0.8333, 1.0, 0.4732], ["N", 0.6667, 0.1667, 0.4732], ["N", 0.8333, 0.5, 0.4732], ["N", 0.0, 0.8333, 0.4732], ["N", 1.0, 0.3333, 0.4732], ["Ga", 0.1667, 0.6667, 0.4315], ["Ga", 0.3333, 1.0, 0.4315], ["Ga", 0.1667, 0.1667, 0.4315], ["Ga", 0.3333, 0.5, 0.4315], ["Ga", 0.5, 0.8333, 0.4315], ["Ga", 0.5, 0.3333, 0.4315], ["Ga", 0.6667, 0.6667, 0.4315], ["Ga", 0.8333, 1.0, 0.4315], ["Ga", 0.6667, 0.1667, 0.4315], ["Ga", 0.8333, 0.5, 0.4315], ["Ga", 0.0, 0.8333, 0.4315], ["Ga", 1.0, 0.3333, 0.4315], ["N", 0.0, 0.5, 0.4179], ["N", 0.1667, 0.8333, 0.4179], ["N", 0.0, 0.0, 0.4179], ["N", 0.1667, 0.3333, 0.4179], ["N", 0.3333, 0.6667, 0.4179], ["N", 0.3333, 0.1667, 0.4179], ["N", 0.5, 0.5, 0.4179], ["N", 0.6667, 0.8333, 0.4179], ["N", 0.5, 0.0, 0.4179], ["N", 0.6667, 0.3333, 0.4179], ["N", 0.8333, 0.6667, 0.4179], ["N", 0.8333, 0.1667, 0.4179], ["Ga", 0.0, 0.5, 0.3762], ["Ga", 0.1667, 0.8333, 0.3762], ["Ga", 0.0, 0.0, 0.3762], ["Ga", 0.1667, 0.3333, 0.3762], ["Ga", 0.3333, 0.6667, 0.3762], ["Ga", 0.3333, 0.1667, 0.3762], ["Ga", 0.5, 0.5, 0.3762], ["Ga", 0.6667, 0.8333, 0.3762], ["Ga", 0.5, 0.0, 0.3762], ["Ga", 0.6667, 0.3333, 0.3762], ["Ga", 0.8333, 0.6667, 0.3762], ["Ga", 0.8333, 0.1667, 0.3762], ["N", 0.1667, 0.6667, 0.3626], ["N", 0.3333, 1.0, 0.3626], ["N", 0.1667, 0.1667, 0.3626], ["N", 0.3333, 0.5, 0.3626], ["N", 0.5, 0.8333, 0.3626], ["N", 0.5, 0.3333, 0.3626], ["N", 0.6667, 0.6667, 0.3626], ["N", 0.8333, 1.0, 0.3626], ["N", 0.6667, 0.1667, 0.3626], ["N", 0.8333, 0.5, 0.3626], ["N", 0.0, 0.8333, 0.3626], ["N", 1.0, 0.3333, 0.3626], ["H", 0.3333, 1.0, 0.3409], ["H", 0.1667, 0.1667, 0.3409], ["H", 0.3333, 0.5, 0.3409], ["H", 0.5, 0.8333, 0.3409], ["H", 0.6667, 0.6667, 0.3409], ["H", 0.6667, 0.1667, 0.3409], ["H", 0.8333, 0.5, 0.3409], ["H", 0.0, 0.8333, 0.3409], ["H", 1.0, 0.3333, 0.3409], ["Ga", 0.9968, 0.4971, 0.9982], ["Ga", 0.1649, 0.8317, 0.002], ["Ga", 0.9998, 0.9991, 0.9993], ["Ga", 0.1678, 0.3415, 0.998], ["Ga", 0.3355, 0.6743, 0.9974], ["Ga", 0.3332, 0.1685, 0.0068], ["Ga", 0.5007, 0.5075, 0.9969], ["Ga", 0.6711, 0.8359, 0.9988], ["Ga", 0.5038, 0.0037, 0.0009], ["Ga", 0.6674, 0.3355, 0.9996], ["Ga", 0.8348, 0.6683, 0.9998], ["Ga", 0.8365, 0.1663, 0.9991], ["N", 0.1657, 0.6638, 0.0129], ["N", 0.3329, 0.0011, 0.0147], ["N", 0.1661, 0.1719, 0.0122], ["N", 0.3348, 0.5059, 0.012], ["N", 0.5026, 0.8352, 0.013], ["N", 0.4986, 0.3384, 0.0128], ["N", 0.6671, 0.6657, 0.0131], ["N", 0.8367, 0.001, 0.0136], ["N", 0.6704, 0.17, 0.0132], ["N", 0.8347, 0.5022, 0.0136], ["N", 0.9998, 0.8341, 0.0144], ["N", 0.0016, 0.3347, 0.0135], ["Ga", 0.1665, 0.6647, 0.0547], ["Ga", 0.3334, 0.9988, 0.0564], ["Ga", 0.1644, 0.1676, 0.0554], ["Ga", 0.3339, 0.5012, 0.0541], ["Ga", 0.5003, 0.8325, 0.0547], ["Ga", 0.5021, 0.3366, 0.0554], ["Ga", 0.6667, 0.6664, 0.0546], ["Ga", 0.8333, 1.0, 0.0549], ["Ga", 0.6681, 0.1675, 0.0549], ["Ga", 0.8346, 0.5009, 0.0549], ["Ga", 0.9992, 0.833, 0.0555], ["Ga", 0.0002, 0.3338, 0.0547], ["N", 0.0, 0.5, 0.0689], ["N", 0.1667, 0.8333, 0.0689], ["N", 0.0, 0.0, 0.0689], ["N", 0.1667, 0.3333, 0.0689], ["N", 0.3333, 0.6667, 0.0689], ["N", 0.3333, 0.1667, 0.0689], ["N", 0.5, 0.5, 0.0689], ["N", 0.6667, 0.8333, 0.0689], ["N", 0.5, 0.0, 0.0689], ["N", 0.6667, 0.3333, 0.0689], ["N", 0.8333, 0.6667, 0.0689], ["N", 0.8333, 0.1667, 0.0689], ["Ga", 0.0, 0.5, 0.1106], ["Ga", 0.1667, 0.8333, 0.1106], ["Ga", 0.0, 0.0, 0.1106], ["Ga", 0.1667, 0.3333, 0.1106], ["Ga", 0.3333, 0.6667, 0.1106], ["Ga", 0.3333, 0.1667, 0.1106], ["Ga", 0.5, 0.5, 0.1106], ["Ga", 0.6667, 0.8333, 0.1106], ["Ga", 0.5, 0.0, 0.1106], ["Ga", 0.6667, 0.3333, 0.1106], ["Ga", 0.8333, 0.6667, 0.1106], ["Ga", 0.8333, 0.1667, 0.1106], ["N", 0.1667, 0.6667, 0.1242], ["N", 0.3333, 1.0, 0.1242], ["N", 0.1667, 0.1667, 0.1242], ["N", 0.3333, 0.5, 0.1242], ["N", 0.5, 0.8333, 0.1242], ["N", 0.5, 0.3333, 0.1242], ["N", 0.6667, 0.6667, 0.1242], ["N", 0.8333, 1.0, 0.1242], ["N", 0.6667, 0.1667, 0.1242], ["N", 0.8333, 0.5, 0.1242], ["N", 0.0, 0.8333, 0.1242], ["N", 1.0, 0.3333, 0.1242], ["Ga", 0.1667, 0.6667, 0.1659], ["Ga", 0.3333, 1.0, 0.1659], ["Ga", 0.1667, 0.1667, 0.1659], ["Ga", 0.3333, 0.5, 0.1659], ["Ga", 0.5, 0.8333, 0.1659], ["Ga", 0.5, 0.3333, 0.1659], ["Ga", 0.6667, 0.6667, 0.1659], ["Ga", 0.8333, 1.0, 0.1659], ["Ga", 0.6667, 0.1667, 0.1659], ["Ga", 0.8333, 0.5, 0.1659], ["Ga", 0.0, 0.8333, 0.1659], ["Ga", 1.0, 0.3333, 0.1659], ["N", 0.0, 0.5, 0.1795], ["N", 0.1667, 0.8333, 0.1795], ["N", 0.0, 0.0, 0.1795], ["N", 0.1667, 0.3333, 0.1795], ["N", 0.3333, 0.6667, 0.1795], ["N", 0.3333, 0.1667, 0.1795], ["N", 0.5, 0.5, 0.1795], ["N", 0.6667, 0.8333, 0.1795], ["N", 0.5, 0.0, 0.1795], ["N", 0.6667, 0.3333, 0.1795], ["N", 0.8333, 0.6667, 0.1795], ["N", 0.8333, 0.1667, 0.1795], ["Ga", 0.0, 0.5, 0.2212], ["Ga", 0.1667, 0.8333, 0.2212], ["Ga", 0.0, 0.0, 0.2212], ["Ga", 0.1667, 0.3333, 0.2212], ["Ga", 0.3333, 0.6667, 0.2212], ["Ga", 0.3333, 0.1667, 0.2212], ["Ga", 0.5, 0.5, 0.2212], ["Ga", 0.6667, 0.8333, 0.2212], ["Ga", 0.5, 0.0, 0.2212], ["Ga", 0.6667, 0.3333, 0.2212], ["Ga", 0.8333, 0.6667, 0.2212], ["Ga", 0.8333, 0.1667, 0.2212], ["N", 0.1667, 0.6667, 0.2348], ["N", 0.3333, 1.0, 0.2348], ["N", 0.1667, 0.1667, 0.2348], ["N", 0.3333, 0.5, 0.2348], ["N", 0.5, 0.8333, 0.2348], ["N", 0.5, 0.3333, 0.2348], ["N", 0.6667, 0.6667, 0.2348], ["N", 0.8333, 1.0, 0.2348], ["N", 0.6667, 0.1667, 0.2348], ["N", 0.8333, 0.5, 0.2348], ["N", 0.0, 0.8333, 0.2348], ["N", 1.0, 0.3333, 0.2348], ["H", 0.3333, 1.0, 0.2565], ["H", 0.1667, 0.1667, 0.2565], ["H", 0.3333, 0.5, 0.2565], ["H", 0.5, 0.8333, 0.2565], ["H", 0.6667, 0.6667, 0.2565], ["H", 0.6667, 0.1667, 0.2565], ["H", 0.8333, 0.5, 0.2565], ["H", 0.0, 0.8333, 0.2565], ["H", 1.0, 0.3333, 0.2565], ["O", 0.7759, 0.1547, 0.7948], ["Zr", 0.3426, 0.8735, 0.9378], ["O", 0.9919, 0.6585, 0.9167], ["O", 0.1642, 0.205, 0.7336], ["Zr", 0.222, 0.2367, 0.881], ["O", 0.6941, 0.5413, 0.9125], ["O", 0.4791, 0.0036, 0.9629], ["Zr", 0.2242, 0.2605, 0.8031], ["O", 0.8965, 0.53, 0.6965], ["O", 0.4176, 0.9425, 0.6971], ["O", 0.7288, 0.8104, 0.8659], ["O", 0.9607, 0.159, 0.6834], ["Nb", 0.8861, 0.0814, 0.809], ["O", 0.041, 0.9809, 0.9616], ["Zr", 0.7906, 0.475, 0.8308], ["O", 0.8853, 0.8389, 0.6838], ["O", 0.7595, 0.8755, 0.804], ["Zr", 0.0656, 0.8873, 0.831], ["O", 0.0549, 0.0082, 0.865], ["O", 0.9605, 0.4604, 0.6353], ["O", 0.0528, 0.0492, 0.8064], ["O", 0.9252, 0.5054, 0.8622], ["Zr", 0.3174, 0.1775, 0.7166], ["Zr", 0.0871, 0.6223, 0.8859], ["O", 0.1358, 0.7937, 0.8597], ["O", 0.2002, 0.7254, 0.7449], ["O", 0.695, 0.829, 0.9611], ["Nb", 0.2588, 0.8862, 0.767], ["O", 0.6353, 0.3807, 0.6328], ["O", 0.1011, 0.4304, 0.7414], ["O", 0.6568, 0.2132, 0.7174], ["Zr", 0.9842, 0.3126, 0.9347], ["O", 0.3216, 0.6682, 0.6365], ["O", 0.294, 0.0254, 0.8334], ["O", 0.7013, 0.0078, 0.8896], ["Zr", 0.8121, 0.501, 0.6581], ["O", 0.0251, 0.1858, 0.9035], ["O", 0.0773, 0.4112, 0.6877], ["O", 0.8664, 0.7112, 0.832], ["O", 0.3385, 0.3613, 0.685], ["Nb", 0.5349, 0.4083, 0.7798], ["O", 0.4569, 0.1948, 0.6833], ["O", 0.3291, 0.7835, 0.8925], ["O", 0.4801, 0.0485, 0.9074], ["O", 0.8865, 0.4535, 0.7445], ["O", 0.1192, 0.7585, 0.6852], ["Zr", 0.5266, 0.8223, 0.875], ["Nb", 0.0554, 0.8789, 0.6668], ["O", 0.3828, 0.2138, 0.7955], ["Zr", 0.2894, 0.5019, 0.6637], ["O", 0.4822, 0.9878, 0.6419], ["Zr", 0.4935, 0.1287, 0.8171], ["Zr", 0.3176, 0.9731, 0.8751], ["O", 0.1753, 0.0363, 0.6849], ["O", 0.1402, 0.3618, 0.6363], ["O", 0.3494, 0.1663, 0.8815], ["O", 0.3353, 0.6985, 0.9571], ["Zr", 0.8177, 0.9541, 0.6626], ["O", 0.9629, 0.4609, 0.9593], ["Zr", 0.9161, 0.3417, 0.7751], ["Nb", 0.5872, 0.0944, 0.6867], ["O", 0.4523, 0.4973, 0.638], ["Zr", 0.6675, 0.6884, 0.9326], ["O", 0.6816, 0.8345, 0.6353], ["Nb", 0.682, 0.7252, 0.8296], ["Nb", 0.0387, 0.2577, 0.7212], ["O", 0.1742, 0.3727, 0.9583], ["Zr", 0.7086, 0.4218, 0.7247], ["Zr", 0.8, 0.4765, 0.9348], ["O", 0.6583, 0.3613, 0.9621], ["O", 0.6836, 0.9988, 0.6846], ["O", 0.8845, 0.1732, 0.7418], ["O", 0.9234, 0.4727, 0.8044], ["O", 0.8653, 0.1363, 0.6325], ["O", 0.9945, 0.9738, 0.6368], ["O", 0.1161, 0.836, 0.792], ["O", 0.1942, 0.9246, 0.9145], ["O", 0.6452, 0.4634, 0.6844], ["Zr", 0.085, 0.5799, 0.7158], ["O", 0.4319, 0.9787, 0.786], ["O", 0.7674, 0.2733, 0.6654], ["O", 0.8803, 0.852, 0.9147], ["O", 0.8809, 0.1034, 0.8464], ["O", 0.2418, 0.3131, 0.8421], ["O", 0.5143, 0.6982, 0.9087], ["O", 0.1821, 0.8578, 0.6361], ["O", 0.3505, 0.2111, 0.6333], ["Zr", 0.8911, 0.9984, 0.8858], ["O", 0.3334, 0.4037, 0.9034], ["O", 0.8793, 0.6754, 0.6362], ["O", 0.8526, 0.6774, 0.9594], ["O", 0.6811, 0.5342, 0.7554], ["O", 0.4881, 0.3058, 0.74], ["O", 0.871, 0.1669, 0.9611], ["O", 0.2575, 0.0104, 0.7412], ["O", 0.1667, 0.8224, 0.9628], ["O", 0.641, 0.3227, 0.7967], ["O", 0.1426, 0.499, 0.9096], ["Nb", 0.4687, 0.341, 0.6595], ["O", 0.2832, 0.646, 0.6899], ["Zr", 0.3254, 0.5276, 0.9316], ["Zr", 0.3102, 0.8152, 0.6642], ["Zr", 0.6529, 0.163, 0.8863], ["O", 0.6513, 0.2719, 0.8501], ["O", 0.4934, 0.5401, 0.9576], ["O", 0.5078, 0.7161, 0.8384], ["O", 0.8105, 0.3122, 0.9115], ["Nb", 0.943, 0.2935, 0.6572], ["O", 0.5022, 0.995, 0.8535], ["Nb", 0.0268, 0.8432, 0.9371], ["O", 0.043, 0.2684, 0.793], ["O", 0.6203, 0.5344, 0.8163], ["O", 0.3777, 0.4313, 0.7815]]}, "structure_after_r2scan": {"lattice_angstrom": [[9.567, 5.524, 0.0], [-9.567, 5.524, 0.0], [0.0, 0.0, 46.967]], "sites_fractional": [["Ga", 0.9976, 0.4975, 0.5963], ["Ga", 0.168, 0.8364, 0.5973], ["Ga", 0.9995, 0.9977, 0.5981], ["Ga", 0.1644, 0.3349, 0.5971], ["Ga", 0.3332, 0.6681, 0.5971], ["Ga", 0.3326, 0.1682, 0.5961], ["Ga", 0.496, 0.5007, 0.5985], ["Ga", 0.6657, 0.8307, 0.5978], ["Ga", 0.499, 1.0, 0.6025], ["Ga", 0.6609, 0.3363, 0.5957], ["Ga", 0.8387, 0.6702, 0.5982], ["Ga", 0.8326, 0.1597, 0.5946], ["N", 0.1647, 0.6665, 0.5843], ["N", 0.3373, 0.0023, 0.5844], ["N", 0.1633, 0.1672, 0.5844], ["N", 0.3311, 0.5009, 0.5837], ["N", 0.5004, 0.8365, 0.5849], ["N", 0.4961, 0.3365, 0.5823], ["N", 0.6668, 0.6632, 0.5849], ["N", 0.833, 0.9942, 0.5826], ["N", 0.6645, 0.1662, 0.586], ["N", 0.8326, 0.5005, 0.5834], ["N", 0.0024, 0.8348, 0.5833], ["N", 0.9975, 0.3314, 0.5828], ["Ga", 0.1665, 0.6669, 0.5424], ["Ga", 0.3348, 0.0003, 0.5427], ["Ga", 0.1657, 0.1665, 0.5424], ["Ga", 0.3335, 0.5002, 0.5422], ["Ga", 0.5005, 0.8347, 0.543], ["Ga", 0.4992, 0.3344, 0.5416], ["Ga", 0.6667, 0.6658, 0.5429], ["Ga", 0.8336, 0.9983, 0.5417], ["Ga", 0.665, 0.1656, 0.5429], ["Ga", 0.8334, 0.5007, 0.5421], ["Ga", 0.0003, 0.8335, 0.5421], ["Ga", 0.0002, 0.3335, 0.5416], ["N", 0.0, 0.5, 0.5285], ["N", 0.1667, 0.8333, 0.5285], ["N", 0.0, 0.0, 0.5285], ["N", 0.1667, 0.3333, 0.5285], ["N", 0.3333, 0.6667, 0.5285], ["N", 0.3333, 0.1667, 0.5285], ["N", 0.5, 0.5, 0.5285], ["N", 0.6667, 0.8333, 0.5285], ["N", 0.5, 0.0, 0.5285], ["N", 0.6667, 0.3333, 0.5285], ["N", 0.8333, 0.6667, 0.5285], ["N", 0.8333, 0.1667, 0.5285], ["Ga", 0.0, 0.5, 0.4868], ["Ga", 0.1667, 0.8333, 0.4868], ["Ga", 0.0, 0.0, 0.4868], ["Ga", 0.1667, 0.3333, 0.4868], ["Ga", 0.3333, 0.6667, 0.4868], ["Ga", 0.3333, 0.1667, 0.4868], ["Ga", 0.5, 0.5, 0.4868], ["Ga", 0.6667, 0.8333, 0.4868], ["Ga", 0.5, 0.0, 0.4868], ["Ga", 0.6667, 0.3333, 0.4868], ["Ga", 0.8333, 0.6667, 0.4868], ["Ga", 0.8333, 0.1667, 0.4868], ["N", 0.1667, 0.6667, 0.4732], ["N", 0.3333, 1.0, 0.4732], ["N", 0.1667, 0.1667, 0.4732], ["N", 0.3333, 0.5, 0.4732], ["N", 0.5, 0.8333, 0.4732], ["N", 0.5, 0.3333, 0.4732], ["N", 0.6667, 0.6667, 0.4732], ["N", 0.8333, 1.0, 0.4732], ["N", 0.6667, 0.1667, 0.4732], ["N", 0.8333, 0.5, 0.4732], ["N", 0.0, 0.8333, 0.4732], ["N", 1.0, 0.3333, 0.4732], ["Ga", 0.1667, 0.6667, 0.4315], ["Ga", 0.3333, 1.0, 0.4315], ["Ga", 0.1667, 0.1667, 0.4315], ["Ga", 0.3333, 0.5, 0.4315], ["Ga", 0.5, 0.8333, 0.4315], ["Ga", 0.5, 0.3333, 0.4315], ["Ga", 0.6667, 0.6667, 0.4315], ["Ga", 0.8333, 1.0, 0.4315], ["Ga", 0.6667, 0.1667, 0.4315], ["Ga", 0.8333, 0.5, 0.4315], ["Ga", 0.0, 0.8333, 0.4315], ["Ga", 1.0, 0.3333, 0.4315], ["N", 0.0, 0.5, 0.4179], ["N", 0.1667, 0.8333, 0.4179], ["N", 0.0, 0.0, 0.4179], ["N", 0.1667, 0.3333, 0.4179], ["N", 0.3333, 0.6667, 0.4179], ["N", 0.3333, 0.1667, 0.4179], ["N", 0.5, 0.5, 0.4179], ["N", 0.6667, 0.8333, 0.4179], ["N", 0.5, 0.0, 0.4179], ["N", 0.6667, 0.3333, 0.4179], ["N", 0.8333, 0.6667, 0.4179], ["N", 0.8333, 0.1667, 0.4179], ["Ga", 0.0, 0.5, 0.3762], ["Ga", 0.1667, 0.8333, 0.3762], ["Ga", 0.0, 0.0, 0.3762], ["Ga", 0.1667, 0.3333, 0.3762], ["Ga", 0.3333, 0.6667, 0.3762], ["Ga", 0.3333, 0.1667, 0.3762], ["Ga", 0.5, 0.5, 0.3762], ["Ga", 0.6667, 0.8333, 0.3762], ["Ga", 0.5, 0.0, 0.3762], ["Ga", 0.6667, 0.3333, 0.3762], ["Ga", 0.8333, 0.6667, 0.3762], ["Ga", 0.8333, 0.1667, 0.3762], ["N", 0.1667, 0.6667, 0.3626], ["N", 0.3333, 1.0, 0.3626], ["N", 0.1667, 0.1667, 0.3626], ["N", 0.3333, 0.5, 0.3626], ["N", 0.5, 0.8333, 0.3626], ["N", 0.5, 0.3333, 0.3626], ["N", 0.6667, 0.6667, 0.3626], ["N", 0.8333, 1.0, 0.3626], ["N", 0.6667, 0.1667, 0.3626], ["N", 0.8333, 0.5, 0.3626], ["N", 0.0, 0.8333, 0.3626], ["N", 1.0, 0.3333, 0.3626], ["H", 0.3333, 1.0, 0.3409], ["H", 0.1667, 0.1667, 0.3409], ["H", 0.3333, 0.5, 0.3409], ["H", 0.5, 0.8333, 0.3409], ["H", 0.6667, 0.6667, 0.3409], ["H", 0.6667, 0.1667, 0.3409], ["H", 0.8333, 0.5, 0.3409], ["H", 0.0, 0.8333, 0.3409], ["H", 1.0, 0.3333, 0.3409], ["Ga", 0.9965, 0.4947, 0.9982], ["Ga", 0.1648, 0.8294, 0.0023], ["Ga", 0.0004, 0.9971, 0.9992], ["Ga", 0.1677, 0.3399, 0.9983], ["Ga", 0.3355, 0.6719, 0.9979], ["Ga", 0.3332, 0.1668, 0.0064], ["Ga", 0.5007, 0.5055, 0.9971], ["Ga", 0.6712, 0.8337, 0.9991], ["Ga", 0.5034, 0.0019, 0.0012], ["Ga", 0.6675, 0.3341, 0.0001], ["Ga", 0.8351, 0.6663, 0.0], ["Ga", 0.8373, 0.1648, 0.9995], ["N", 0.1657, 0.6617, 0.0132], ["N", 0.3325, 0.9996, 0.0148], ["N", 0.1661, 0.1701, 0.0123], ["N", 0.3352, 0.5043, 0.0123], ["N", 0.503, 0.8337, 0.0132], ["N", 0.4986, 0.3368, 0.0131], ["N", 0.6674, 0.6637, 0.0133], ["N", 0.8372, 0.9991, 0.0138], ["N", 0.6707, 0.1684, 0.0133], ["N", 0.8351, 0.5007, 0.0138], ["N", 1.0, 0.8324, 0.0146], ["N", 0.0019, 0.3333, 0.0138], ["Ga", 0.1663, 0.6643, 0.0548], ["Ga", 0.3333, 0.9987, 0.0564], ["Ga", 0.1644, 0.1674, 0.0552], ["Ga", 0.3338, 0.501, 0.0541], ["Ga", 0.5004, 0.8323, 0.0548], ["Ga", 0.5017, 0.3364, 0.0554], ["Ga", 0.6668, 0.6661, 0.0546], ["Ga", 0.8334, 0.9997, 0.0549], ["Ga", 0.6682, 0.1673, 0.0549], ["Ga", 0.8347, 0.5009, 0.0549], ["Ga", 0.9991, 0.8328, 0.0555], ["Ga", 0.0002, 0.3338, 0.0548], ["N", 0.0, 0.5, 0.0689], ["N", 0.1667, 0.8333, 0.0689], ["N", 0.0, 0.0, 0.0689], ["N", 0.1667, 0.3333, 0.0689], ["N", 0.3333, 0.6667, 0.0689], ["N", 0.3333, 0.1667, 0.0689], ["N", 0.5, 0.5, 0.0689], ["N", 0.6667, 0.8333, 0.0689], ["N", 0.5, 0.0, 0.0689], ["N", 0.6667, 0.3333, 0.0689], ["N", 0.8333, 0.6667, 0.0689], ["N", 0.8333, 0.1667, 0.0689], ["Ga", 0.0, 0.5, 0.1106], ["Ga", 0.1667, 0.8333, 0.1106], ["Ga", 0.0, 0.0, 0.1106], ["Ga", 0.1667, 0.3333, 0.1106], ["Ga", 0.3333, 0.6667, 0.1106], ["Ga", 0.3333, 0.1667, 0.1106], ["Ga", 0.5, 0.5, 0.1106], ["Ga", 0.6667, 0.8333, 0.1106], ["Ga", 0.5, 0.0, 0.1106], ["Ga", 0.6667, 0.3333, 0.1106], ["Ga", 0.8333, 0.6667, 0.1106], ["Ga", 0.8333, 0.1667, 0.1106], ["N", 0.1667, 0.6667, 0.1242], ["N", 0.3333, 1.0, 0.1242], ["N", 0.1667, 0.1667, 0.1242], ["N", 0.3333, 0.5, 0.1242], ["N", 0.5, 0.8333, 0.1242], ["N", 0.5, 0.3333, 0.1242], ["N", 0.6667, 0.6667, 0.1242], ["N", 0.8333, 1.0, 0.1242], ["N", 0.6667, 0.1667, 0.1242], ["N", 0.8333, 0.5, 0.1242], ["N", 0.0, 0.8333, 0.1242], ["N", 1.0, 0.3333, 0.1242], ["Ga", 0.1667, 0.6667, 0.1659], ["Ga", 0.3333, 1.0, 0.1659], ["Ga", 0.1667, 0.1667, 0.1659], ["Ga", 0.3333, 0.5, 0.1659], ["Ga", 0.5, 0.8333, 0.1659], ["Ga", 0.5, 0.3333, 0.1659], ["Ga", 0.6667, 0.6667, 0.1659], ["Ga", 0.8333, 1.0, 0.1659], ["Ga", 0.6667, 0.1667, 0.1659], ["Ga", 0.8333, 0.5, 0.1659], ["Ga", 0.0, 0.8333, 0.1659], ["Ga", 1.0, 0.3333, 0.1659], ["N", 0.0, 0.5, 0.1795], ["N", 0.1667, 0.8333, 0.1795], ["N", 0.0, 0.0, 0.1795], ["N", 0.1667, 0.3333, 0.1795], ["N", 0.3333, 0.6667, 0.1795], ["N", 0.3333, 0.1667, 0.1795], ["N", 0.5, 0.5, 0.1795], ["N", 0.6667, 0.8333, 0.1795], ["N", 0.5, 0.0, 0.1795], ["N", 0.6667, 0.3333, 0.1795], ["N", 0.8333, 0.6667, 0.1795], ["N", 0.8333, 0.1667, 0.1795], ["Ga", 0.0, 0.5, 0.2212], ["Ga", 0.1667, 0.8333, 0.2212], ["Ga", 0.0, 0.0, 0.2212], ["Ga", 0.1667, 0.3333, 0.2212], ["Ga", 0.3333, 0.6667, 0.2212], ["Ga", 0.3333, 0.1667, 0.2212], ["Ga", 0.5, 0.5, 0.2212], ["Ga", 0.6667, 0.8333, 0.2212], ["Ga", 0.5, 0.0, 0.2212], ["Ga", 0.6667, 0.3333, 0.2212], ["Ga", 0.8333, 0.6667, 0.2212], ["Ga", 0.8333, 0.1667, 0.2212], ["N", 0.1667, 0.6667, 0.2348], ["N", 0.3333, 1.0, 0.2348], ["N", 0.1667, 0.1667, 0.2348], ["N", 0.3333, 0.5, 0.2348], ["N", 0.5, 0.8333, 0.2348], ["N", 0.5, 0.3333, 0.2348], ["N", 0.6667, 0.6667, 0.2348], ["N", 0.8333, 1.0, 0.2348], ["N", 0.6667, 0.1667, 0.2348], ["N", 0.8333, 0.5, 0.2348], ["N", 0.0, 0.8333, 0.2348], ["N", 1.0, 0.3333, 0.2348], ["H", 0.3333, 1.0, 0.2565], ["H", 0.1667, 0.1667, 0.2565], ["H", 0.3333, 0.5, 0.2565], ["H", 0.5, 0.8333, 0.2565], ["H", 0.6667, 0.6667, 0.2565], ["H", 0.6667, 0.1667, 0.2565], ["H", 0.8333, 0.5, 0.2565], ["H", 0.0, 0.8333, 0.2565], ["H", 1.0, 0.3333, 0.2565], ["O", 0.7838, 0.1488, 0.7936], ["Zr", 0.3427, 0.8664, 0.9381], ["O", 0.9898, 0.651, 0.9169], ["O", 0.1782, 0.2042, 0.7349], ["Zr", 0.2199, 0.2281, 0.8809], ["O", 0.6919, 0.5349, 0.9136], ["O", 0.4749, 0.9982, 0.9635], ["Zr", 0.2294, 0.2513, 0.8025], ["O", 0.9016, 0.532, 0.6967], ["O", 0.425, 0.9407, 0.6976], ["O", 0.7272, 0.798, 0.8667], ["O", 0.9718, 0.1581, 0.6828], ["Nb", 0.8886, 0.0718, 0.8085], ["O", 0.0429, 0.9744, 0.9621], ["Zr", 0.7916, 0.4641, 0.8307], ["O", 0.8913, 0.8365, 0.6841], ["O", 0.7621, 0.8658, 0.805], ["Zr", 0.067, 0.8796, 0.8312], ["O", 0.0566, 0.0014, 0.8656], ["O", 0.9664, 0.4606, 0.6356], ["O", 0.0552, 0.0402, 0.8069], ["O", 0.9235, 0.4967, 0.863], ["Zr", 0.3224, 0.1662, 0.7171], ["Zr", 0.0869, 0.6164, 0.886], ["O", 0.1376, 0.7897, 0.8606], ["O", 0.2053, 0.715, 0.746], ["O", 0.6955, 0.8241, 0.9617], ["Nb", 0.2658, 0.8764, 0.7677], ["O", 0.6392, 0.375, 0.6334], ["O", 0.1111, 0.425, 0.7412], ["O", 0.6616, 0.209, 0.7177], ["Zr", 0.9847, 0.3051, 0.9346], ["O", 0.3268, 0.6674, 0.6366], ["O", 0.2998, 0.0242, 0.8348], ["O", 0.7017, 0.9972, 0.8905], ["Zr", 0.8162, 0.4984, 0.6581], ["O", 0.0223, 0.1765, 0.9037], ["O", 0.083, 0.4092, 0.6878], ["O", 0.8702, 0.706, 0.8332], ["O", 0.3442, 0.3608, 0.6851], ["Nb", 0.538, 0.3947, 0.779], ["O", 0.4631, 0.1926, 0.6837], ["O", 0.3299, 0.776, 0.8933], ["O", 0.4834, 0.0413, 0.908], ["O", 0.8966, 0.448, 0.744], ["O", 0.1271, 0.757, 0.6858], ["Zr", 0.5267, 0.8134, 0.8748], ["Nb", 0.0601, 0.8749, 0.6668], ["O", 0.385, 0.2009, 0.7946], ["Zr", 0.2978, 0.5016, 0.6636], ["O", 0.4896, 0.9887, 0.6425], ["Zr", 0.496, 0.1191, 0.8176], ["Zr", 0.3195, 0.9681, 0.8759], ["O", 0.1795, 0.0311, 0.6858], ["O", 0.1461, 0.361, 0.6364], ["O", 0.3442, 0.1559, 0.8846], ["O", 0.3358, 0.6936, 0.9579], ["Zr", 0.8243, 0.9521, 0.6629], ["O", 0.9617, 0.4552, 0.9598], ["Zr", 0.9282, 0.3356, 0.7744], ["Nb", 0.5946, 0.0921, 0.6865], ["O", 0.4589, 0.4957, 0.6382], ["Zr", 0.6693, 0.6855, 0.9326], ["O", 0.6856, 0.8326, 0.6359], ["Nb", 0.6823, 0.7127, 0.8299], ["Nb", 0.0524, 0.2546, 0.7205], ["O", 0.1742, 0.3695, 0.9588], ["Zr", 0.7184, 0.4191, 0.7244], ["Zr", 0.7992, 0.4684, 0.9348], ["O", 0.6588, 0.3578, 0.9626], ["O", 0.6921, 0.9975, 0.6853], ["O", 0.899, 0.1684, 0.7413], ["O", 0.9244, 0.4571, 0.8047], ["O", 0.868, 0.1339, 0.6328], ["O", 0.0012, 0.9732, 0.6373], ["O", 0.1259, 0.8284, 0.7934], ["O", 0.1943, 0.9148, 0.9151], ["O", 0.6494, 0.4603, 0.6846], ["Zr", 0.0915, 0.5769, 0.7156], ["O", 0.4346, 0.9624, 0.788], ["O", 0.7778, 0.2739, 0.6666], ["O", 0.8805, 0.8464, 0.9155], ["O", 0.8802, 0.0939, 0.8459], ["O", 0.2467, 0.3018, 0.8416], ["O", 0.5129, 0.6913, 0.9094], ["O", 0.187, 0.8541, 0.6365], ["O", 0.3519, 0.2059, 0.6341], ["Zr", 0.89, 0.9883, 0.8855], ["O", 0.3275, 0.3948, 0.9039], ["O", 0.8831, 0.6741, 0.6366], ["O", 0.8541, 0.6724, 0.9599], ["O", 0.6923, 0.525, 0.7566], ["O", 0.4945, 0.3, 0.7404], ["O", 0.8733, 0.1632, 0.9618], ["O", 0.2669, 0.0051, 0.7427], ["O", 0.1653, 0.8139, 0.9633], ["O", 0.6418, 0.3126, 0.7977], ["O", 0.1402, 0.494, 0.9105], ["Nb", 0.4725, 0.3373, 0.6597], ["O", 0.2913, 0.6443, 0.6901], ["Zr", 0.3264, 0.5239, 0.9316], ["Zr", 0.3173, 0.8141, 0.6644], ["Zr", 0.6552, 0.1535, 0.8866], ["O", 0.6515, 0.2617, 0.8507], ["O", 0.493, 0.5361, 0.958], ["O", 0.5084, 0.7038, 0.8389], ["O", 0.8092, 0.3031, 0.9124], ["Nb", 0.9518, 0.2934, 0.6569], ["O", 0.5042, 0.9851, 0.8545], ["Nb", 0.027, 0.8352, 0.9375], ["O", 0.0497, 0.2614, 0.7937], ["O", 0.6259, 0.5245, 0.8175], ["O", 0.3878, 0.4266, 0.7829]]}, "definitions": "The barrier for holes is the channel's valence edge less the insulator's, and that for electrons is the insulator's conduction edge less the channel's. By our own rule, the glass's valence edge passes over one filled level for every 20 anions, which in oxides usually puts it 0.2 to 0.7 eV under the highest, and with nitrogen can put it further. Its conduction edge passes over up to as many empty levels that are spread over fewer than ten atoms.", "run_times": ["r²SCAN and HSE06 on the channel's crystal (4 atoms): 11 s on 16 vCPUs (Intel Xeon).", "melt, quench and vibrations of the glass with PET-MAD, 6 runs (104 atoms): 1,535 to 2,185 s each on 4 vCPUs (AMD EPYC).", "r²SCAN relaxation of the glass in the DFT code, 6 runs (104 atoms): 171 to 678 s each on 16 vCPUs (AMD EPYC, Intel Xeon).", "levels of the glass in the DFT code, once with HSE06 and twice with dielectric-dependent PBE0, 6 runs (104 atoms): 225 to 460 s each on 16 vCPUs (AMD EPYC, Intel Xeon).", "melt and quench of the insulator on the channel with PET-MAD, 10 runs (281 atoms): 625 to 1,730 s each on 16 vCPUs (AMD EPYC, Intel Xeon).", "r²SCAN relaxation of the stack in the DFT code, 10 runs (371 atoms): 413 to 655 s each on 16 vCPUs (AMD EPYC, Intel Xeon)."]}